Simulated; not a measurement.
{"guest": "Mo", "face": "RuAl(110)", "about": "Mo in place of Ru, from the face inwards. That bears on whether it gathers at the face of a growing film of RuAl, or is buried in it. The face was cut from the crystal with a = 2.99 Å, with Al and Ru outermost. In r²SCAN+rVV10 a thinner clean slab has a lower magnetic state, which isn't used.", "method": "Plane-wave PAW DFT in VASP 6.6.1, with its usual datasets at 450 eV. rev-vdW-DF2 made the structures, from the proposals of the learned potential PET-MAD. RPBE, BEEF-vdW and r²SCAN+rVV10 are single points on those, with all lengths scaled to each one's own lattice. The face is an ideal one, in a small cell with no other defect, and energies are electronic unless they say otherwise. The slab is Al36Ru36, 10.6 Å thick with its lowest 24 atoms held, in a cell of 0.76 nm² by 24.1 Å. Its k-mesh is 3×3 for structures and 4×4 shifted for energies, which are extrapolated from a Gaussian smearing of 0.2 eV, and have a dipole correction. The slab's runs have no spin, and each state was tested for a magnet from one start in rev-vdW-DF2. Against rev-vdW-DF2's, lengths are +1.0% in RPBE, +0.6% in BEEF-vdW, -0.4% in r²SCAN+rVV10. The guest is counted from solid Mo, and the atom that it replaces from solid Ru, which needn't be in equilibrium with this compound.", "search": "One Ru atom was replaced in each of 3 of its planes. At each site, PET-MAD relaxed 32 starts up to 1.5 Å off the site, and DFT the lowest one or two that stayed within 2.4 Å of it and left the other atoms on theirs. Any structure in which whole planes of the film had slid was set aside, even if lower, since these values are for the unfaulted film. The guest may be lower between the atoms, on top of the face, or where a neighbour has filled the site, none of which is sought here, and nor is any barrier.", "known_errors": ["Our check against measurements, mostly quoted ones, had only lone atoms in pure metals, with no halogen and only two on a lattice site. It added the interstitials' zero-point energies. For the deepest H's energy against the enthalpy of solution in the bulk, in 14 cases (H), rev-vdW-DF2 was off by a mean 0.11 eV (24% of their mean size), and by 21% in the changes between them, which met our mark. The first figure is 42% in RPBE, 52% in BEEF-vdW and 23% in r²SCAN+rVV10. For the face's state against the deepest, beside the enthalpy of segregation, in 15 cases (C, S, Si and H), rev-vdW-DF2 was off by a mean 0.29 eV (23% of their mean size), and by 56% in the changes between them, which missed our mark. The first figure is 25% in RPBE, 25% in BEEF-vdW and 30% in r²SCAN+rVV10. Those on a lattice site were off by 0.70 eV (50%) and 0.75 eV (79%), against measurements that we had marked beforehand as weak.", "In random samples, the differences between a case's states and tops moved by a mean 0.01 eV (1% of their mean size) and at most 0.10 eV, in 174 cases, with two more k-points each way in rev-vdW-DF2. Lone atoms' formation energies then moved by a mean 0.01 eV (1% of their mean size) and at most 0.14 eV, in 171 cases. The Bader charges' grid wasn't tested.", "Our DFT code, a second code with its own datasets, differed on the energies between states and tops by a mean 0.02 eV (1% of their mean size) and at most 0.14 eV, in 122 cases, and in r²SCAN+rVV10 by a mean 0.02 eV (1% of their mean size) and at most 0.15 eV, in 122 cases. It didn't repeat the formation energies.", "On lattice sites, a larger slab moved those differences in rev-vdW-DF2 by a mean 0.11 eV (13% of their mean size) and at most 0.53 eV, in 18 cases, and the formation energies by a mean 0.09 eV (5% of their mean size) and at most 0.59 eV, in 20 cases.", "Between the atoms, a larger slab moved those differences in rev-vdW-DF2 by a mean 0.08 eV (4% of their mean size) and at most 0.37 eV, in 9 cases, and the formation energies by a mean 0.05 eV (4% of their mean size) and at most 0.20 eV, in 9 cases.", "With three times the starts, on the same potential, 1 of 119 states and 1 of 15 tops were new or over 0.05 eV lower."], "sites": [{"site_under_the_outermost_atoms_Å": 0.0, "the_guest_lies": "in the site", "formation_energy_eV": {"rev-vdW-DF2": 0.63, "RPBE": 0.69, "BEEF-vdW": 0.79, "r²SCAN+rVV10": 0.7, "range": "0.16 eV, 23% of their mean size", "signs": "agree"}, "energy_over_that_at_4.2_Å_eV": {"rev-vdW-DF2": -0.46, "RPBE": -0.36, "BEEF-vdW": -0.32, "r²SCAN+rVV10": -0.43, "range": "0.14 eV, 36% of their mean size", "signs": "agree"}, "in_rev-vdW-DF2": {"move_off_the_site_Å": 0.27, "height_over_the_clean_face's_outermost_atoms_Å": -0.29, "nearest_neighbours_Å": {"Ru": [2.51, 2.51, 2.88, 2.89], "Al": [2.61, 2.61, 2.75, 2.75, 2.81, 2.81]}, "bader_charge_e": -0.06, "largest_move_of_a_film_atom_Å": 0.29, "it_and_its_neighbours_Å": "Mo 0.00 0.00 -0.29; Ru -1.82 -0.64 -1.90; Ru 1.82 0.64 -1.91; Al 0.56 -1.60 -2.28; Al -0.56 1.60 -2.28; Al -1.51 -2.26 0.10; Al 1.51 2.26 0.10; Al 2.67 -0.76 0.11; Al -2.67 0.77 0.12; Ru 0.98 -2.70 0.00; Ru -0.98 2.71 0.00"}}, {"site_under_the_outermost_atoms_Å": 2.1, "the_guest_lies": "in the site", "formation_energy_eV": {"rev-vdW-DF2": 0.19, "RPBE": 0.24, "BEEF-vdW": 0.34, "r²SCAN+rVV10": 0.23, "range": "0.15 eV, 60% of their mean size", "signs": "agree"}, "energy_over_that_at_4.2_Å_eV": {"rev-vdW-DF2": -0.91, "RPBE": -0.81, "BEEF-vdW": -0.78, "r²SCAN+rVV10": -0.9, "range": "0.13 eV, 15% of their mean size", "signs": "agree"}, "in_rev-vdW-DF2": {"move_off_the_site_Å": 0.39, "height_over_the_clean_face's_outermost_atoms_Å": -1.72, "nearest_neighbours_Å": {"Ru": [2.42, 2.42, 2.94, 2.94], "Al": [2.73, 2.73, 2.74, 2.74, 2.76, 2.76, 2.9, 2.9]}, "bader_charge_e": 0.04, "largest_move_of_a_film_atom_Å": 0.46, "it_and_its_neighbours_Å": "Mo 0.00 0.00 -1.72; Ru 1.75 0.61 -0.17; Ru -1.75 -0.61 -0.17; Al -1.51 -2.23 -2.16; Al 1.51 2.23 -2.16; Al -0.59 1.68 0.36; Al 0.58 -1.68 0.36; Al 2.61 -0.78 -2.15; Al -2.61 0.78 -2.15; Al 0.50 -1.41 -4.21; Al -0.50 1.41 -4.21; Ru 0.97 -2.75 -2.07; Ru -0.97 2.75 -2.07"}}, {"site_under_the_outermost_atoms_Å": 4.2, "the_guest_lies": "in the site", "formation_energy_eV": {"rev-vdW-DF2": 1.09, "RPBE": 1.05, "BEEF-vdW": 1.11, "r²SCAN+rVV10": 1.13, "range": "0.08 eV, 7% of their mean size", "signs": "agree"}, "in_rev-vdW-DF2": {"move_off_the_site_Å": 0.23, "height_over_the_clean_face's_outermost_atoms_Å": -4.0, "nearest_neighbours_Å": {"Ru": [2.61, 2.62, 2.9, 2.94, 3.09, 3.1], "Al": [2.66, 2.67, 2.71, 2.72, 2.73, 2.74, 2.81, 2.82]}, "bader_charge_e": -0.19, "largest_move_of_a_film_atom_Å": 0.27, "it_and_its_neighbours_Å": "Mo 0.00 0.00 -4.00; Ru 1.83 0.63 -2.24; Ru -1.83 -0.66 -2.24; Al -0.56 1.57 -1.92; Al 0.55 -1.60 -1.93; Al 1.53 2.22 -4.25; Al -1.52 -2.23 -4.24; Al -2.62 0.74 -4.24; Al 2.61 -0.78 -4.25; Al -0.51 1.41 -6.38; Al 0.50 -1.44 -6.37; Ru -0.97 2.72 -4.20; Ru 0.97 -2.76 -4.20; Ru 1.96 0.68 -6.29; Ru -1.96 -0.71 -6.29"}}], "run_times": ["rev-vdW-DF2 single points on a crystal at several volumes in VASP, 3 runs (1 to 2 atoms): 353 to 379 s each on 16 vCPUs (AMD EPYC).", "RPBE single points on a crystal at several volumes in VASP, 3 runs (1 to 2 atoms): 25 to 45 s each on 16 vCPUs (AMD EPYC).", "BEEF-vdW single points on a crystal at several volumes in VASP, 3 runs (1 to 2 atoms): 378 to 420 s each on 16 vCPUs (AMD EPYC).", "r²SCAN+rVV10 single points on a crystal at several volumes in VASP, 3 runs (1 to 2 atoms): 94 to 132 s each on 16 vCPUs (AMD EPYC).", "a search with the learned potential PET-MAD, 4 runs (72 atoms): 44 to 78 s each on 16 vCPUs (AMD EPYC, Intel Xeon).", "rev-vdW-DF2 relaxation of a slab in VASP, with the learned potential PET-MAD choosing the steps, 5 runs (72 atoms): 670 to 1,137 s each on 16 vCPUs (AMD EPYC, Intel Xeon).", "rev-vdW-DF2 single point on a slab in VASP, with Bader's charges by critic2, 4 runs (72 atoms): 558 to 1,030 s each on 16 vCPUs (AMD EPYC, Intel Xeon).", "RPBE, BEEF-vdW and r²SCAN+rVV10 single points on a slab in VASP, 4 runs (72 atoms): 2,503 to 6,330 s each on 16 vCPUs (AMD EPYC, Intel Xeon).", "rev-vdW-DF2 test for spin in VASP, 4 runs (72 atoms): 1,588 to 2,730 s each on 16 vCPUs (Intel Xeon)."]}